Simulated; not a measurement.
{"formula": "IrPt4", "space_group": "I4/m", "property": "optical response and colour of a metal", "method": {"name": "r²SCAN", "program": "dft", "known_error": "In our tests on 21 metals, its reflectance near 633 nm missed the measured one by 4 percentage points in the median, but by 19 to 28 in copper, TiN and AuAl₂, and in an earlier test by 38 in VN."}, "notes": ["The spectrum is that of independent particles, without local fields or spin–orbit coupling. The free electrons' damping isn't calculated, but taken as 0.1 eV. The transitions between bands are smeared by 0.1 eV, and their lifetimes, which would smooth peaks and dips, are left out.", "A reflectance is a flat surface's at normal incidence, and the colour is that of its mirror reflection in daylight. They and ε are means over polarisations. The film is free-standing and has that mean ε, and the sunlight is AM1.5G. The sphere is far smaller than the wavelength, and a value for a range is a mean over photon energy.", "The lowest plasmon is taken as the first energy at which ε₁ rises through zero with an ε₂ under 2, or under 5 if that zero is sharp."], "caution": "The crystal's structure or ground state is in some doubt; see the notes after the results.", "values": {"unscreened_plasma_energy_of_free_electrons_eV": 5.77, "polarisation_of_plasmon_and_onset": "none, as they are those of the mean ε", "lowest_plasmon_eV": null, "interband_onset_eV": null, "reflectance_percent": {"450 nm": 75, "550 nm": 77, "633 nm": 79, "650 nm": 80}, "permittivity_at_633_nm": {"ε1": -27, "ε2": 26}, "interband_ε2": {"0.5 eV": 379, "0.75 eV": 128, "1 eV": 68, "1.25 eV": 47, "1.5 eV": 36, "2 eV": 24, "3 eV": 12, "5 eV": 4.4}, "plasmonic_quality_−ε1/ε2_at_633_nm": 1.1, "colour_CIELAB": {"L*": 90, "a*": 0, "b*": 2, "C*": 2}, "sunlight_absorbed_by_an_opaque_piece_percent": 19, "daylight_through_a_10_nm_film_percent": 14, "width_of_hyperbolic_range_eV": 0.0, "absorption_of_a_small_sphere_in_water_um2_per_um3": {"400 to 700 nm": 8.8, "700 to 1350 nm": 1.6}, "mean_interband_ε2_from_800_to_2500_nm": 104}, "structure": {"cell": {"a": 6.196, "c": 3.922}, "sites": [["Ir", "2a", 0, 0, 0], ["Pt", "8h", 0.2025, 0.3992, 0]], "relaxed_in": "r²SCAN", "starting_structure": "a calculated one from the Alexandria database"}, "ground_state": {"method": "r²SCAN", "program": "dft", "energy_above_hull_meV_per_atom": 50, "magnetic_order": "none"}, "notes_on_the_results": {"notes": ["The mean ε₁ first rises through zero at 6.57 eV, but with an ε₂ of 3.0 that is too damped to count as a plasmon. With such a loss a zero counts only if its width is under a fifth of its energy, and this one's width is 2.32 eV. The mean ε has no plasmon up to 24 eV.", "The mean ε₂ of the transitions between bands is already over 1 at 0.3 eV, the lowest energy that is looked at, so no onset is given.", "The absorption of a small sphere of it in water has no strong, clear peak between 0.5 and 5 eV, but rises to 120 μm² per μm³ by 5 eV. The sphere's plasmon needs ε₁ near −3.5 and a small ε₂.", "The remaining notes are on the crystal's structure and ground state.", "Another structure of this formula, one from Alexandria in space group R-3m, lies 19 meV per atom below the crystal."]}, "run_times": {"this_property": ["r²SCAN single point with independent-particle optics (5 atoms, 768 k-points, 384-point k-mesh for the optics, 95 bands, k·p interpolation between the k-points): 72 s on 4 vCPUs (Intel Xeon)."]}}